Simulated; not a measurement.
{"material": "amorphous Si₇₀Zr₂₁B₉ oxynitride with 16% N", "nominal_atomic_percent": {"B": 3.2, "N": 10.31, "O": 54.11, "Si": 24.91, "Zr": 7.47}, "how_its_cells_were_made": "The learned potential PET-MAD-S 1.6 cooled 6 melts of about 103 atoms (starting temperature 4200 to 4400 K) at 110 to 120 K/ps, with its pressure corrected to DFT's, to 45% of their starting temperature, and then to 300 K in a few ps. VASP, in r²SCAN+rVV10 without spin, then relaxed each glass's atoms and volume at 0 K. Springs kept the hot anions from pairing. So fast a quench leaves more disorder than a real glass has, and the composition may really crystallise or unmix.", "cell": "Number 2 of 6. One cell's values scatter about the glass's.", "atoms_in_the_cell": {"B": 4, "N": 10, "O": 55, "Si": 25, "Zr": 7}, "structure": {"method": "A learned potential's quench, last relaxed in r²SCAN+rVV10 by our DFT code.", "cubic_cell_side_angstrom": 11.212, "positions_angstrom": {"B": [[9.93, 8.32, 3.29], [7.7, 6.32, 7.43], [7.93, 7.06, 2.49], [4.6, 2.59, 6.08]], "N": [[9.09, 7.86, 2.19], [4.67, 9.29, 7.18], [6.89, 7.47, 7.89], [8.74, 2.44, 0.58], [10.9, 5.72, 4.96], [1.74, 9.71, 8.1], [4.85, 0.3, 2.98], [2.02, 1.7, 3.42], [4.01, 2.82, 7.36], [3.27, 0.03, 0.63]], "O": [[7.85, 7.67, 10.43], [0.48, 7.57, 9.34], [8.62, 4.97, 10.97], [10.83, 11.0, 9.03], [2.51, 6.45, 10.57], [10.52, 1.33, 2.31], [2.29, 6.8, 5.21], [9.33, 4.55, 2.39], [7.11, 0.9, 5.5], [2.29, 8.62, 1.59], [10.99, 5.27, 7.65], [9.3, 8.64, 4.49], [4.76, 5.2, 0.33], [9.4, 9.87, 11.05], [0.03, 7.74, 6.79], [3.64, 2.62, 10.78], [8.79, 9.4, 8.57], [8.44, 0.63, 9.6], [4.52, 5.42, 9.01], [0.05, 8.45, 3.1], [8.07, 1.93, 3.16], [7.11, 9.46, 3.29], [6.43, 3.59, 10.06], [10.05, 3.21, 9.0], [6.39, 9.53, 9.63], [5.07, 7.41, 10.6], [6.98, 7.06, 1.5], [2.67, 5.0, 6.93], [1.49, 6.34, 2.83], [4.76, 6.69, 6.36], [8.22, 11.11, 1.83], [1.18, 9.93, 10.8], [0.33, 7.16, 0.69], [2.62, 7.5, 7.73], [7.24, 5.1, 7.74], [5.45, 9.71, 0.76], [4.1, 1.95, 5.0], [8.47, 3.29, 5.69], [1.47, 3.46, 8.59], [11.0, 2.87, 4.33], [4.32, 2.85, 2.46], [5.78, 1.17, 0.63], [2.05, 0.85, 9.55], [3.73, 9.37, 9.74], [6.9, 4.33, 1.4], [6.67, 8.5, 5.58], [1.63, 2.6, 6.14], [1.33, 1.84, 0.72], [1.08, 10.79, 2.08], [7.22, 2.35, 7.86], [0.27, 5.1, 10.22], [8.87, 6.5, 6.69], [1.98, 4.33, 4.25], [7.57, 6.8, 3.79], [5.88, 3.2, 5.97]], "Si": [[0.88, 6.55, 10.53], [1.04, 8.15, 7.95], [7.54, 8.5, 9.05], [5.12, 9.05, 10.48], [2.59, 1.43, 10.98], [4.04, 6.08, 10.39], [2.43, 3.41, 7.3], [7.29, 2.34, 6.23], [2.0, 10.1, 0.97], [1.31, 5.81, 4.34], [8.51, 4.02, 1.11], [0.91, 1.18, 2.16], [1.04, 7.67, 2.05], [7.67, 8.35, 4.37], [4.84, 0.02, 1.27], [3.8, 1.65, 3.43], [5.67, 8.05, 6.78], [3.17, 6.44, 6.51], [9.38, 10.55, 9.58], [1.15, 10.72, 9.37], [10.48, 6.31, 6.51], [0.06, 4.23, 8.86], [1.39, 2.84, 4.56], [8.95, 1.38, 1.88], [3.39, 9.18, 8.13]], "Zr": [[5.22, 3.13, 0.74], [6.83, 5.87, 11.09], [9.58, 4.14, 4.31], [6.89, 0.29, 3.62], [5.67, 3.92, 8.2], [8.02, 9.15, 1.01], [8.35, 2.56, 9.7]]}}, "density": {"method": "The volume that VASP's r²SCAN+rVV10 gave after the learned potential's quench.", "known_error": "It was 4% from the measured density (root mean square) in 45 oxide glasses and dense films.", "g_per_cm3": 2.83}, "thermal_conductivity": {"method": "Calculated by the harmonic theory of Allen and Feldman, in r²SCAN+rVV10 without spin, by our plane-wave PAW DFT code. That relaxed the cell's atoms again at its volume, to 0.003 eV/Å, and found its force constants by perturbation theory, at 500 eV and Γ. They were interpolated to 4×4×4 wavevectors, with the long-ranged forces of the Born charges. A mode's diffusivity sums its couplings to the others by the heat flux, and we gave that sum's delta function a Gaussian's standard deviation of 1.5 meV, which is four spacings of the lower half of the modes. The modes have Bose–Einstein statistics, and the structure is frozen at every temperature. Anharmonicity, the long free paths of sound waves, any electrons' heat and a film's interfaces are left out.", "known_error": "It usually reads low, and it failed its check on films. For about 55 bulk oxide glasses at room temperature, it gave a median 0.8 of the measured value, and 0.65 to 1.1 for eight in ten. About a quarter of those were measured as diffusivities, which we multiplied by our own heat capacities. For 19 oxide and nitride films the median was 0.8 too, but that range was 0.5 to 1.6, and it predicted the changes between one laboratory's films no better than assuming none. In–Zn and In–Ga–Zn oxides read 0.45 to 0.75, and no oxide of Hf or Zr could be checked. Other temperatures are nearly unchecked, and the cold values can be much lower still, as Si₃N₄'s was at 100 K.", "at_300_k_w_per_m_k": 0.712, "along_x_y_and_z_at_300_k_w_per_m_k": [0.764, 0.624, 0.748], "by_temperature_w_per_m_k": {"100 K": 0.356, "150 K": 0.493, "200 K": 0.588, "250 K": 0.659, "300 K": 0.712, "400 K": 0.786, "500 K": 0.833, "600 K": 0.864}}, "dielectric_response": {"method": "Perturbation theory in r²SCAN+rVV10 by our DFT code, on a shifted 2×2×2 mesh, with the ions' part from the harmonic modes at Γ. One soft mode can dominate that part in a cell.", "known_error": "These weren't themselves checked against measurements. In 356 oxide cells both constants were a median 2% above those of a method in VASP, whose static constant erred by about 25% against measured oxides. That one was 1.6 to 1.8 times too high for five of nine films with much La or Zr, and only 0.4 to 0.6 of the four highest measured constants, those of Nb₂O₅, SrTa₂O₆, LaLuO₃ and a bismuth borate.", "electronic_dielectric_constant": 2.76, "static_dielectric_constant": 6.31, "mean_born_charges_e": {"B": 2.14, "N": -2.07, "O": -1.82, "Si": 3.28, "Zr": 4.35}}, "run_times": ["r²SCAN+rVV10 relaxation, perturbation theory with a field and Allen–Feldman sums in our DFT code (101 atoms): 559 s on 16 vCPUs (AMD EPYC)."]}